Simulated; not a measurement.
{"formula": "Rb3NpSb3Se8", "space_group": "R-3m", "property": "altermagnetism and spin splitting", "method": {"name": "r²SCAN+rVV10", "program": "dft", "known_error": "Its classing of a given order agreed with a second analysis for all 137 antiferromagnets in our tests, so it is as sure as the calculated order and structure."}, "notes": ["The values leave out spin–orbit coupling.", "The remaining notes are on the crystal's structure and ground state.", "A partly filled 5f shell has several states in r²SCAN, and a calculation can end in one that is up to 0.1 eV per atom above the lowest, with another gap and another ranking of the magnetic orders.", "The moments on neptunium are the spins alone, without the orbital moment, which opposes the spin and is usually as large or larger. The real moments on neptunium, and their order, may be quite different, or they may vanish.", "r²SCAN puts the filled 5f levels of neptunium too high and the empty ones too low, so the real gap may be much wider than r²SCAN's.", "r²SCAN+rVV10 can choose the wrong magnetic order, or give one to a crystal that really has none."], "values": {"is_altermagnet": false, "largest_spin_moment_within_a_sphere_μB": 3.07}, "structure": {"cell": {"a": 8.334, "c": 24.14}, "sites": [["Rb", "9d", 0.5, 0, 0.5], ["Np", "3a", 0, 0, 0], ["Sb", "9e", 0.5, 0, 0], ["Se", "6c", 0, 0, 0.2667], ["Se", "18h", 0.164, 0.836, 0.0646]], "relaxed_in": "r²SCAN+rVV10", "starting_structure": "a calculated one from the Alexandria database"}, "ground_state": {"method": "r²SCAN+rVV10", "program": "dft", "energy_above_hull_meV_per_atom": 31, "magnetic_order": "antiferromagnetic"}, "notes_on_the_results": {"notes": ["In the calculated order, spins are opposed in 2/3 of the Np–Np pairs at 8.33 Å and in 2/3 at 9.38 Å. The real crystal's pattern can be another.", "It isn't an altermagnet, since a translation takes one spin's atoms to the other's, which makes the two spins' bands the same at every k-point. None of the orders that were searched is one.", "The remaining notes are on the crystal's structure and ground state.", "The spins lie 8.3 Å or more apart and hardly couple, so they would be paramagnetic at all but the lowest temperatures."]}}